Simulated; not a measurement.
{"formula": "PbHCl3", "space_group": "P-1", "property": "effective masses", "method": {"name": "r²SCAN+rVV10 without spin–orbit coupling or phonons, as the bare bands' conductivity masses, averaged over each edge's carriers at 300 K", "program": "The DFT code and BoltzTraP2 26.3.1", "known_error": "Without spin–orbit coupling, masses in compounds of Tl, Pb, Bi, Po or At can be far off, and in our tests on two lead chalcogenides were about four times the measured ones or more."}, "notes": ["A carrier's mass is the harmonic mean over directions.", "The distance to the next band is the least at one k-point, among the states within 0.1 eV of the edge.", "Spin–orbit coupling on its heavy atoms can change the masses markedly.", "Coordinates of k are in the reciprocal axes of the conventional cell.", "The remaining notes are on the crystal's structure and ground state.", "Without spin–orbit coupling, the gap in r²SCAN+rVV10 of a halide of Tl or Pb is typically about 10% too narrow.", "With spin–orbit coupling a gap in r²SCAN+rVV10 is usually too narrow, so it needn't be nearer the real one than the gap without."], "structure": {"cell": {"a": 5.646, "b": 7.113, "c": 7.052, "alpha": 69.74, "beta": 85.29, "gamma": 77.35}, "sites": [["Pb", "2i", 0.2093, 0.2045, 0.0324], ["H", "2i", 0.2693, 0.647, 0.3292], ["Cl", "2i", 0.0639, 0.4789, 0.2613], ["Cl", "2i", 0.2101, 0.9186, 0.8214], ["Cl", "2i", 0.4113, 0.7598, 0.3608]], "relaxed_in": "r²SCAN+rVV10", "starting_structure": "a calculated one from the Alexandria database"}, "values": {"electron_mass_mₑ": 1.3, "electron_masses_by_direction_mₑ": {"at 17° from b": 0.66, "at 17° from [101]": 1.5, "at 25° from [11−1]": 4.8}, "electron_density_of_states_mass_mₑ": 2.1, "effective_density_of_conduction_states_at_300_K_per_cm3": 7.4e+19, "conduction_bottom_at": "zone-boundary point k = (0, 0, 0.5)", "distance_to_the_next_conduction_band_eV": 0.53, "hole_mass_mₑ": 2.2, "hole_masses_by_direction_mₑ": {"at 2° from the normal to the bc plane": 1.1, "at 8° from b": 2.3, "at 8° from the normal to the ab plane": 22}, "hole_density_of_states_mass_mₑ": 3.8, "effective_density_of_valence_states_at_300_K_per_cm3": 1.9e+20, "valence_top_at": "zone-boundary point k = (0.5, 0, 0)", "distance_to_the_next_valence_band_eV": 0.28}, "ground_state": {"method": "r²SCAN+rVV10", "program": "dft", "energy_above_hull_meV_per_atom": 68, "magnetic_order": "none"}, "run_times": {"this_property": ["r²SCAN+rVV10 single point with band energies, 5 runs (10 atoms, 36 k-points): from 4 s (bands at 101 k-points) to 15 s (bands at 320 k-points) on 16 vCPUs, summing to 46 s.", "r²SCAN+rVV10 single point with band energies (10 atoms, 36 k-points, bands at 2 k-points): 10 s on 4 vCPUs (Intel Xeon).", "BoltzTraP2, band interpolation and Boltzmann transport (10 atoms, 4 bands, 617 irreducible k-points): 6 s on 4 vCPUs (AMD EPYC).", "Together these used 13 vCPU-minutes."]}}